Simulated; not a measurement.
{"formula": "UPt4Ge12", "space_group": "Im-3", "property": "magnetic ground state among collinear orders", "method": {"name": "r²SCAN", "program": "dft", "known_error": "On compounds of Ce, Yb and the actinides in our tests, it told rightly whether a magnet has a net moment or is an antiferromagnet in 29 of 41, and gave moments to 30 of 43 that have no magnetic order. Its competing phases and elements may have used any of our builds. Put on one zero, their energies agreed within 0.13 meV per atom in nine of ten, but about one magnetic run in fifty ended in another state."}, "notes": ["The moments are spins alone, and a site's is that within a sphere whose radius is about 0.4 of its atom's shortest bond.", "The values with spin–orbit coupling rest on a further run, with no atom moved and the spins started along c. All the others leave it out. A small change in an actinide's spin doesn't show that the coupling matters little.", "The polarisation is averaged over about 0.1 eV.", "A partly filled 5f shell has several states in r²SCAN, and a calculation can end in one that is up to 0.1 eV per atom above the lowest, with another gap and another ranking of the magnetic orders. In our tests, r²SCAN's volumes for metals with moments on uranium ran from 4% too small to 7% too large.", "The moments on uranium are the spins alone, without the orbital moment, which opposes the spin and is usually as large or larger. The real moments on uranium, and their order, may be quite different, and in many such metals they vanish.", "DFT can miss strong correlation in the 5f bands of uranium, so the real states at the Fermi level may be quite different.", "r²SCAN can give a metal moments that are too large, or that the real one lacks, and can choose the wrong order."], "caution": "Some of these results are doubtful; see the notes after them.", "structure": {"cell": {"a": 8.626}, "sites": [["U", "2a", 0, 0, 0], ["Pt", "8c", 0.25, 0.25, 0.25], ["Ge", "24g", 0, 0.1494, 0.3534]], "relaxed_in": "r²SCAN", "starting_structure": "a calculated one from the Materials Project"}, "values": {"magnetic_order": "ferromagnetic", "kind_of_order_is_decided_in_this_method": false, "net_moment_μB_per_formula_unit": 2.12, "magnetisation_T": 0.077, "site_moments_μB": {"U": 2.6}, "spin_polarisation_at_fermi_level_percent": 6, "with_spin_orbit": {"sizes_of_spin_moments_μB": {"U": 2.41}, "net_spin_moment_μB_per_formula_unit": 1.73}, "without_it_on_the_same_k_points": {"sizes_of_spin_moments_μB": {"U": 2.64}, "net_spin_moment_μB_per_formula_unit": 1.95}, "list_of_orders": [{"order": "spins opposed in 1/4 of the U–U pairs at 7.47 Å", "energy_meV_per_magnetic_atom": -0.4}, {"order": "parallel spins", "energy_meV_per_magnetic_atom": 0}, {"order": "spins opposed in half of the U–U pairs at 7.47 Å", "energy_meV_per_magnetic_atom": 4.2}, {"order": "spins opposed in all of the U–U pairs at 7.47 Å", "energy_meV_per_magnetic_atom": 129}]}, "measured": ["Measurements find no magnetic order (Bauer et al., Physical Review B, 2008)."], "ground_state": {"method": "r²SCAN", "program": "dft", "energy_above_hull_meV_per_atom": 24}, "notes_on_the_results": {"notes": ["By their coarse meshes of k-points, the list's energies can be several meV off.", "The magnetic order is undecided, since the lowest states are too close to rank with confidence. One of them has opposed spins and no net moment, and the values are for another.", "No state is clearly lower than this one, of those found from five collinear starts. The list's distances and energies, per U, are from rougher runs with fewer k-points, on the structure relaxed from parallel spins. With the full k-points, and relaxed only where that promised a gain, the best other state lies 0.4 meV per U lower. That is so slight that parallel spins are shown by convention. The list leaves out the state without moments, which lies at +1092."]}}